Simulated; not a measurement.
{"formula": "KErP2S7", "space_group": "P2_1/c", "property": "effective masses", "method": {"name": "r²SCAN without spin–orbit coupling or phonons, as the bare bands' conductivity masses, averaged over each edge's carriers at 300 K", "program": "Our DFT code and BoltzTraP2 26.3.1"}, "notes": ["A carrier's mass is the harmonic mean over directions.", "The distance to the next band is the least at one k-point, among the states within 0.1 eV of the edge.", "Real 4f levels, which are left out, can lie within the gap, and then take the place of a band edge.", "Coordinates of k are in the reciprocal axes of the conventional cell.", "The remaining notes are on the crystal's structure and ground state.", "Er is calculated as trivalent, with its 4f electrons held in the core, so their moment and levels are left out. Its PAW file is pslibrary's, regenerated with an added f projector that was set by agreement with VASP.", "The gap in r²SCAN is usually too narrow, but the 4f levels that are left out, above all Pr's and Tb's, can really lie inside a wide gap, and make the real one narrower still."], "caution": "Some of these results are doubtful; see the notes after them.", "structure": {"cell": {"a": 9.577, "b": 12.34, "c": 8.977, "beta": 90.15}, "sites": [["K", "4e", 0.1093, 0.1901, 0.1294], ["Er", "4e", 0.3584, 0.6429, 0.6076], ["P", "4e", 0.2255, 0.6063, 0.976], ["P", "4e", 0.323, 0.0341, 0.8015], ["S", "4e", 0.1306, 0.7118, 0.1139], ["S", "4e", 0.1319, 0.5575, 0.7876], ["S", "4e", 0.1739, 0.5319, 0.4307], ["S", "4e", 0.2572, 0.0487, 0.5762], ["S", "4e", 0.3544, 0.1921, 0.8542], ["S", "4e", 0.4077, 0.6796, 0.9188], ["S", "4e", 0.5, 0.5545, 0.3211]], "relaxed_in": "r²SCAN", "starting_structure": "a calculated one from the Materials Project"}, "values": {"electron_mass_mₑ": 3.1, "electron_masses_by_direction_mₑ": {"at 5° from c": 1.9, "along b": 3.7, "at 5° from the normal to the bc plane": 5.9}, "electron_density_of_states_mass_mₑ": 5.6, "effective_density_of_conduction_states_at_300_K_per_cm3": 3.3e+20, "conduction_bottom_at": "near k = (0.05, 0.15, 0.21)", "distance_to_the_next_conduction_band_eV": 0.0, "hole_mass_mₑ": 4.1, "hole_masses_by_direction_mₑ": {"at 5° from c": 2.5, "along b": 4.0, "at 5° from the normal to the bc plane": 12}, "hole_density_of_states_mass_mₑ": 5.5, "effective_density_of_valence_states_at_300_K_per_cm3": 3.2e+20, "valence_top_at": "near k = (0, 0.36, 0)", "distance_to_the_next_valence_band_eV": 0.0}, "ground_state": {"method": "r²SCAN", "program": "our DFT code", "energy_above_hull_meV_per_atom": 0, "magnetic_order_without_4f_moments": "none"}, "notes_on_the_results": {"on_the_method": {"known_error": "We have no test on bands as narrow as its electrons' and holes', whose masses depend strongly on the functional, and whose real carriers often hop as small polarons."}}, "run_times": {"this_property": ["Our DFT code, r²SCAN single point with band energies, 7 runs (44 atoms, 12 k-points): from 12 s (bands at 2 k-points) to 2.0 min (bands at 320 k-points) on 16 vCPUs (AMD EPYC), summing to 9.1 min.", "BoltzTraP2, band interpolation and Boltzmann transport (44 atoms, 16 bands, 539 irreducible k-points): 10 s on 4 vCPUs (AMD EPYC).", "Together these used 2.4 vCPU-hours."]}}